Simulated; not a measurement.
{"material": "amorphous Zr₀.₈Ca₀.₂O₁.₈ on GaN", "family": "amorphous insulators on GaN and silicon carbide", "design": {"channel": "GaN", "host": "Zr", "guest": "Ca", "share": 0.2, "nitrogen": 0}, "what": "one periodic stack of amorphous Zr₀.₈Ca₀.₂O₁.₈ and GaN(0001), with two interfaces", "formula": "Ca8Ga120Zr32H18N120O81", "method": "Quenched from the melt with the learned potential PET-MAD, and partly relaxed in r²SCAN with the channel's inner planes held. The barriers use this stack's line-up, HSE06 edges for the channel, and dielectric-dependent PBE0 edges for the vibrating glass. The channel is two mirrored halves, whose backs are capped with hydrogen and face each other across a gap.", "check_against_measurements": {"summary": "Barriers for holes were compared with 18 photoemission values from three groups, mostly of simple oxides on GaN. A change of insulator within one group's values was 0.63 eV off, against 1.03 eV for predicting no change, but among the metal oxides alone it was hardly better than predicting no change. Barriers for electrons failed the same check (1.6 eV off, no better than no change), and oxynitrides, the interface's own dipole and the other properties are unchecked.", "properties": {"barrier for holes": {"bar": "missed, with an error in a change of 0.63 eV, where 0.5 was allowed and predicting no change gives 1.03", "least_change_taken_as_resolved": "0.65 eV"}}, "failed": {"barrier for electrons": "an error in a change of 1.63 eV, against a bar of 0.50 and 1.60 for predicting no change"}}, "known_limit": "Against 12 measured cases on GaN and SiC, ten of this method's conduction edges were within about 0.8 eV, as often high as low. MgO's was about 3 eV too low, and that of an oxide of Al and Ti 1.5 eV too high. So a change in the barrier for electrons between insulators was no better than predicting none.", "caveats": ["By our own rule, a cell is partly crystallised if its cations' strongest Bragg peak is over half a perfect crystal's. Glassy ones have 0.15 to 0.4 of it, and some lie between.", "The hybrid's gaps of these glasses can miss those of real films by about 2 eV either way. Silica's is 9.9 eV against a measured 8.9 (Afanas'ev and Stesmans, 2000), and MgO's barriers on GaN are 2.3 eV for holes and 0.1 for electrons, against a measured 1.2 and 2.8 (Supardan and colleagues, 2019)."], "against_photoemission": "This very pair wasn't compared. In the check's ZrO₂ on GaN, the insulator's conduction edge over the channel's valence edge is 0.32 eV below one group's measured value, and the barrier for holes is 0.75 eV above one group's measured value. This design may miss by another amount.", "quench_ps": 14.1, "partly_crystallised": false, "strongest_bragg_peak_of_the_cations": 0.316, "barriers_ev": {"electrons": 1.462, "holes": 1.201}, "r2scan_gap_at_one_k_point_ev": 2.432, "largest_force_left_ev_angstrom": 0.429, "structure_from_learned_potential": {"lattice_angstrom": [[9.567, 5.524, 0.0], [-9.567, 5.524, 0.0], [0.0, 0.0, 46.862]], "sites_fractional": [["Ga", 0.0023, 0.5023, 0.5984], ["Ga", 0.1637, 0.8332, 0.5962], ["Ga", 0.0009, 0.9977, 0.6003], ["Ga", 0.1668, 0.331, 0.5975], ["Ga", 0.3314, 0.6727, 0.5995], ["Ga", 0.334, 0.169, 0.5987], ["Ga", 0.5, 0.5023, 0.5997], ["Ga", 0.6621, 0.8318, 0.5995], ["Ga", 0.4988, 0.0017, 0.5974], ["Ga", 0.6655, 0.336, 0.5968], ["Ga", 0.8321, 0.6669, 0.5986], ["Ga", 0.8328, 0.1718, 0.5995], ["N", 0.1668, 0.6677, 0.5841], ["N", 0.3325, 0.0018, 0.5845], ["N", 0.1642, 0.163, 0.5846], ["N", 0.3335, 0.5038, 0.5864], ["N", 0.4995, 0.8358, 0.5847], ["N", 0.4989, 0.337, 0.5848], ["N", 0.6661, 0.6677, 0.5853], ["N", 0.8329, 0.0016, 0.5876], ["N", 0.6663, 0.1685, 0.5849], ["N", 0.8346, 0.5017, 0.585], ["N", 0.996, 0.8326, 0.5846], ["N", 0.9998, 0.3329, 0.5846], ["Ga", 0.167, 0.6663, 0.5429], ["Ga", 0.3334, 0.0006, 0.543], ["Ga", 0.166, 0.1655, 0.5433], ["Ga", 0.3337, 0.5009, 0.5439], ["Ga", 0.5, 0.8334, 0.5433], ["Ga", 0.4994, 0.334, 0.5432], ["Ga", 0.6666, 0.6667, 0.5436], ["Ga", 0.8336, 0.0003, 0.5445], ["Ga", 0.667, 0.1667, 0.5431], ["Ga", 0.8341, 0.5007, 0.5433], ["Ga", 0.999, 0.8335, 0.5431], ["Ga", 0.9997, 0.333, 0.5433], ["N", 0.0, 0.5, 0.5297], ["N", 0.1667, 0.8333, 0.5297], ["N", 0.0, 0.0, 0.5297], ["N", 0.1667, 0.3333, 0.5297], ["N", 0.3333, 0.6667, 0.5297], ["N", 0.3333, 0.1667, 0.5297], ["N", 0.5, 0.5, 0.5297], ["N", 0.6667, 0.8333, 0.5297], ["N", 0.5, 0.0, 0.5297], ["N", 0.6667, 0.3333, 0.5297], ["N", 0.8333, 0.6667, 0.5297], ["N", 0.8333, 0.1667, 0.5297], ["Ga", 0.0, 0.5, 0.4879], ["Ga", 0.1667, 0.8333, 0.4879], ["Ga", 0.0, 0.0, 0.4879], ["Ga", 0.1667, 0.3333, 0.4879], ["Ga", 0.3333, 0.6667, 0.4879], ["Ga", 0.3333, 0.1667, 0.4879], ["Ga", 0.5, 0.5, 0.4879], ["Ga", 0.6667, 0.8333, 0.4879], ["Ga", 0.5, 0.0, 0.4879], ["Ga", 0.6667, 0.3333, 0.4879], ["Ga", 0.8333, 0.6667, 0.4879], ["Ga", 0.8333, 0.1667, 0.4879], ["N", 0.1667, 0.6667, 0.4742], ["N", 0.3333, 1.0, 0.4742], ["N", 0.1667, 0.1667, 0.4742], ["N", 0.3333, 0.5, 0.4742], ["N", 0.5, 0.8333, 0.4742], ["N", 0.5, 0.3333, 0.4742], ["N", 0.6667, 0.6667, 0.4742], ["N", 0.8333, 1.0, 0.4742], ["N", 0.6667, 0.1667, 0.4742], ["N", 0.8333, 0.5, 0.4742], ["N", 0.0, 0.8333, 0.4742], ["N", 1.0, 0.3333, 0.4742], ["Ga", 0.1667, 0.6667, 0.4325], ["Ga", 0.3333, 1.0, 0.4325], ["Ga", 0.1667, 0.1667, 0.4325], ["Ga", 0.3333, 0.5, 0.4325], ["Ga", 0.5, 0.8333, 0.4325], ["Ga", 0.5, 0.3333, 0.4325], ["Ga", 0.6667, 0.6667, 0.4325], ["Ga", 0.8333, 1.0, 0.4325], ["Ga", 0.6667, 0.1667, 0.4325], ["Ga", 0.8333, 0.5, 0.4325], ["Ga", 0.0, 0.8333, 0.4325], ["Ga", 1.0, 0.3333, 0.4325], ["N", 0.0, 0.5, 0.4188], ["N", 0.1667, 0.8333, 0.4188], ["N", 0.0, 0.0, 0.4188], ["N", 0.1667, 0.3333, 0.4188], ["N", 0.3333, 0.6667, 0.4188], ["N", 0.3333, 0.1667, 0.4188], ["N", 0.5, 0.5, 0.4188], ["N", 0.6667, 0.8333, 0.4188], ["N", 0.5, 0.0, 0.4188], ["N", 0.6667, 0.3333, 0.4188], ["N", 0.8333, 0.6667, 0.4188], ["N", 0.8333, 0.1667, 0.4188], ["Ga", 0.0, 0.5, 0.377], ["Ga", 0.1667, 0.8333, 0.377], ["Ga", 0.0, 0.0, 0.377], ["Ga", 0.1667, 0.3333, 0.377], ["Ga", 0.3333, 0.6667, 0.377], ["Ga", 0.3333, 0.1667, 0.377], ["Ga", 0.5, 0.5, 0.377], ["Ga", 0.6667, 0.8333, 0.377], ["Ga", 0.5, 0.0, 0.377], ["Ga", 0.6667, 0.3333, 0.377], ["Ga", 0.8333, 0.6667, 0.377], ["Ga", 0.8333, 0.1667, 0.377], ["N", 0.1667, 0.6667, 0.3634], ["N", 0.3333, 1.0, 0.3634], ["N", 0.1667, 0.1667, 0.3634], ["N", 0.3333, 0.5, 0.3634], ["N", 0.5, 0.8333, 0.3634], ["N", 0.5, 0.3333, 0.3634], ["N", 0.6667, 0.6667, 0.3634], ["N", 0.8333, 1.0, 0.3634], ["N", 0.6667, 0.1667, 0.3634], ["N", 0.8333, 0.5, 0.3634], ["N", 0.0, 0.8333, 0.3634], ["N", 1.0, 0.3333, 0.3634], ["H", 0.3333, 1.0, 0.3416], ["H", 0.1667, 0.1667, 0.3416], ["H", 0.3333, 0.5, 0.3416], ["H", 0.5, 0.8333, 0.3416], ["H", 0.6667, 0.6667, 0.3416], ["H", 0.6667, 0.1667, 0.3416], ["H", 0.8333, 0.5, 0.3416], ["H", 0.0, 0.8333, 0.3416], ["H", 1.0, 0.3333, 0.3416], ["Ga", 0.9981, 0.4993, 0.9984], ["Ga", 0.1676, 0.834, 0.9985], ["Ga", 0.9996, 0.999, 0.0005], ["Ga", 0.1627, 0.3289, 0.0023], ["Ga", 0.3324, 0.672, 0.0033], ["Ga", 0.3329, 0.1662, 0.0001], ["Ga", 0.5091, 0.5018, 0.0014], ["Ga", 0.6631, 0.8334, 0.0009], ["Ga", 0.4991, 0.0036, 0.9993], ["Ga", 0.6683, 0.3341, 0.9979], ["Ga", 0.8353, 0.6692, 0.9989], ["Ga", 0.837, 0.1659, 0.9984], ["N", 0.1622, 0.6651, 0.0139], ["N", 0.3319, 0.9995, 0.0139], ["N", 0.1659, 0.1644, 0.0142], ["N", 0.3357, 0.5006, 0.0127], ["N", 0.5, 0.8383, 0.0144], ["N", 0.5029, 0.3327, 0.0136], ["N", 0.67, 0.6696, 0.0143], ["N", 0.833, 1.0, 0.0137], ["N", 0.6697, 0.1683, 0.0121], ["N", 0.8311, 0.5008, 0.0128], ["N", 0.0018, 0.8337, 0.0132], ["N", 0.9992, 0.334, 0.0139], ["Ga", 0.1648, 0.6663, 0.0554], ["Ga", 0.3329, 0.9994, 0.0551], ["Ga", 0.1667, 0.1657, 0.0557], ["Ga", 0.334, 0.4999, 0.0554], ["Ga", 0.5008, 0.8351, 0.0558], ["Ga", 0.501, 0.3328, 0.0552], ["Ga", 0.6679, 0.6674, 0.0556], ["Ga", 0.8336, 0.0007, 0.0552], ["Ga", 0.6674, 0.1672, 0.0544], ["Ga", 0.8327, 0.5, 0.0546], ["Ga", 0.0005, 0.8331, 0.0549], ["Ga", 0.9992, 0.3336, 0.0553], ["N", 0.0, 0.5, 0.0691], ["N", 0.1667, 0.8333, 0.0691], ["N", 0.0, 0.0, 0.0691], ["N", 0.1667, 0.3333, 0.0691], ["N", 0.3333, 0.6667, 0.0691], ["N", 0.3333, 0.1667, 0.0691], ["N", 0.5, 0.5, 0.0691], ["N", 0.6667, 0.8333, 0.0691], ["N", 0.5, 0.0, 0.0691], ["N", 0.6667, 0.3333, 0.0691], ["N", 0.8333, 0.6667, 0.0691], ["N", 0.8333, 0.1667, 0.0691], ["Ga", 0.0, 0.5, 0.1108], ["Ga", 0.1667, 0.8333, 0.1108], ["Ga", 0.0, 0.0, 0.1108], ["Ga", 0.1667, 0.3333, 0.1108], ["Ga", 0.3333, 0.6667, 0.1108], ["Ga", 0.3333, 0.1667, 0.1108], ["Ga", 0.5, 0.5, 0.1108], ["Ga", 0.6667, 0.8333, 0.1108], ["Ga", 0.5, 0.0, 0.1108], ["Ga", 0.6667, 0.3333, 0.1108], ["Ga", 0.8333, 0.6667, 0.1108], ["Ga", 0.8333, 0.1667, 0.1108], ["N", 0.1667, 0.6667, 0.1245], ["N", 0.3333, 1.0, 0.1245], ["N", 0.1667, 0.1667, 0.1245], ["N", 0.3333, 0.5, 0.1245], ["N", 0.5, 0.8333, 0.1245], ["N", 0.5, 0.3333, 0.1245], ["N", 0.6667, 0.6667, 0.1245], ["N", 0.8333, 1.0, 0.1245], ["N", 0.6667, 0.1667, 0.1245], ["N", 0.8333, 0.5, 0.1245], ["N", 0.0, 0.8333, 0.1245], ["N", 1.0, 0.3333, 0.1245], ["Ga", 0.1667, 0.6667, 0.1663], ["Ga", 0.3333, 1.0, 0.1663], ["Ga", 0.1667, 0.1667, 0.1663], ["Ga", 0.3333, 0.5, 0.1663], ["Ga", 0.5, 0.8333, 0.1663], ["Ga", 0.5, 0.3333, 0.1663], ["Ga", 0.6667, 0.6667, 0.1663], ["Ga", 0.8333, 1.0, 0.1663], ["Ga", 0.6667, 0.1667, 0.1663], ["Ga", 0.8333, 0.5, 0.1663], ["Ga", 0.0, 0.8333, 0.1663], ["Ga", 1.0, 0.3333, 0.1663], ["N", 0.0, 0.5, 0.1799], ["N", 0.1667, 0.8333, 0.1799], ["N", 0.0, 0.0, 0.1799], ["N", 0.1667, 0.3333, 0.1799], ["N", 0.3333, 0.6667, 0.1799], ["N", 0.3333, 0.1667, 0.1799], ["N", 0.5, 0.5, 0.1799], ["N", 0.6667, 0.8333, 0.1799], ["N", 0.5, 0.0, 0.1799], ["N", 0.6667, 0.3333, 0.1799], ["N", 0.8333, 0.6667, 0.1799], ["N", 0.8333, 0.1667, 0.1799], ["Ga", 0.0, 0.5, 0.2217], ["Ga", 0.1667, 0.8333, 0.2217], ["Ga", 0.0, 0.0, 0.2217], ["Ga", 0.1667, 0.3333, 0.2217], ["Ga", 0.3333, 0.6667, 0.2217], ["Ga", 0.3333, 0.1667, 0.2217], ["Ga", 0.5, 0.5, 0.2217], ["Ga", 0.6667, 0.8333, 0.2217], ["Ga", 0.5, 0.0, 0.2217], ["Ga", 0.6667, 0.3333, 0.2217], ["Ga", 0.8333, 0.6667, 0.2217], ["Ga", 0.8333, 0.1667, 0.2217], ["N", 0.1667, 0.6667, 0.2353], ["N", 0.3333, 1.0, 0.2353], ["N", 0.1667, 0.1667, 0.2353], ["N", 0.3333, 0.5, 0.2353], ["N", 0.5, 0.8333, 0.2353], ["N", 0.5, 0.3333, 0.2353], ["N", 0.6667, 0.6667, 0.2353], ["N", 0.8333, 1.0, 0.2353], ["N", 0.6667, 0.1667, 0.2353], ["N", 0.8333, 0.5, 0.2353], ["N", 0.0, 0.8333, 0.2353], ["N", 1.0, 0.3333, 0.2353], ["H", 0.3333, 1.0, 0.2571], ["H", 0.1667, 0.1667, 0.2571], ["H", 0.3333, 0.5, 0.2571], ["H", 0.5, 0.8333, 0.2571], ["H", 0.6667, 0.6667, 0.2571], ["H", 0.6667, 0.1667, 0.2571], ["H", 0.8333, 0.5, 0.2571], ["H", 0.0, 0.8333, 0.2571], ["H", 1.0, 0.3333, 0.2571], ["O", 0.827, 0.1928, 0.64], ["O", 0.0637, 0.61, 0.7404], ["O", 0.4588, 0.4512, 0.7528], ["Zr", 0.4826, 0.6688, 0.6636], ["O", 0.1948, 0.6813, 0.9099], ["O", 0.996, 0.3028, 0.9113], ["Zr", 0.9978, 0.7898, 0.6679], ["Zr", 0.4756, 0.1733, 0.9345], ["O", 0.3018, 0.2354, 0.7014], ["Zr", 0.6324, 0.1772, 0.6644], ["Zr", 0.1984, 0.6071, 0.7089], ["O", 0.6649, 0.3246, 0.9566], ["Zr", 0.8103, 0.8444, 0.9399], ["Zr", 0.1067, 0.7272, 0.776], ["O", 0.3368, 0.6744, 0.9632], ["O", 0.6692, 0.399, 0.8024], ["O", 0.2178, 0.1866, 0.7921], ["Zr", 0.3403, 0.8317, 0.9363], ["Zr", 0.7368, 0.7189, 0.7183], ["Zr", 0.2078, 0.5383, 0.8289], ["O", 0.1349, 0.7247, 0.6865], ["O", 0.2598, 0.7139, 0.7974], ["O", 0.6725, 0.7466, 0.7586], ["Ca", 0.6714, 0.5113, 0.928], ["O", 0.1991, 0.4125, 0.861], ["Zr", 0.3349, 0.3465, 0.8833], ["O", 0.9673, 0.4828, 0.9602], ["O", 0.5415, 0.9794, 0.7522], ["O", 0.6395, 0.8154, 0.6387], ["O", 0.1829, 0.1845, 0.9056], ["O", 0.4929, 0.0157, 0.6374], ["Zr", 0.5852, 0.6942, 0.8409], ["O", 0.0212, 0.1791, 0.6828], ["Ca", 0.865, 0.4111, 0.8273], ["O", 0.9099, 0.1162, 0.7788], ["O", 0.1506, 0.3328, 0.7416], ["O", 0.3547, 0.0006, 0.9089], ["O", 0.6561, 0.3389, 0.6366], ["O", 0.903, 0.8633, 0.6962], ["O", 0.6267, 0.7983, 0.6942], ["O", 0.0212, 0.491, 0.6366], ["O", 0.9878, 0.9972, 0.9604], ["O", 0.2189, 0.9316, 0.7653], ["O", 0.6666, 0.1637, 0.9093], ["O", 0.7867, 0.727, 0.8394], ["Zr", 0.0381, 0.1655, 0.9318], ["Zr", 0.1074, 0.2836, 0.7828], ["Ca", 0.4387, 0.3568, 0.8165], ["O", 0.6831, 0.3475, 0.6908], ["O", 0.4871, 0.5043, 0.8577], ["O", 0.8832, 0.997, 0.9079], ["Zr", 0.7039, 0.9639, 0.7746], ["O", 0.4619, 0.0395, 0.692], ["Ca", 0.2889, 0.0417, 0.7221], ["O", 0.7951, 0.3046, 0.7445], ["O", 0.1739, 0.3272, 0.9622], ["O", 0.5019, 0.8388, 0.9123], ["O", 0.0737, 0.873, 0.884], ["O", 0.4585, 0.9807, 0.8592], ["O", 0.0281, 0.9989, 0.8394], ["O", 0.8676, 0.1781, 0.9593], ["Zr", 0.5735, 0.9408, 0.7125], ["Zr", 0.3418, 0.5057, 0.9496], ["O", 0.3044, 0.4896, 0.9097], ["O", 0.6957, 0.8899, 0.8628], ["Zr", 0.2671, 0.001, 0.8695], ["O", 0.9644, 0.8176, 0.7853], ["O", 0.9982, 0.4272, 0.6984], ["O", 0.0614, 0.547, 0.8534], ["O", 0.1549, 0.3031, 0.6366], ["Ca", 0.9203, 0.1999, 0.7244], ["O", 0.3894, 0.7777, 0.6912], ["Zr", 0.8531, 0.4696, 0.7218], ["O", 0.006, 0.9776, 0.6407], ["Zr", 0.1034, 0.4943, 0.8917], ["O", 0.515, 0.5107, 0.9613], ["O", 0.4803, 0.0086, 0.96], ["O", 0.5623, 0.5482, 0.6949], ["Zr", 0.4599, 0.6157, 0.773], ["O", 0.7253, 0.1028, 0.6898], ["O", 0.6125, 0.0555, 0.8044], ["Ca", 0.0072, 0.6962, 0.926], ["O", 0.5181, 0.5226, 0.6399], ["O", 0.5537, 0.7999, 0.8006], ["O", 0.0367, 0.3875, 0.8058], ["O", 0.2732, 0.4973, 0.685], ["O", 0.7847, 0.5843, 0.7466], ["Zr", 0.774, 0.6165, 0.7909], ["O", 0.4806, 0.3304, 0.9091], ["Zr", 0.6706, 0.4955, 0.6634], ["Zr", 0.3163, 0.8734, 0.6623], ["O", 0.8363, 0.6875, 0.9594], ["O", 0.3314, 0.1961, 0.8555], ["O", 0.5805, 0.5831, 0.8043], ["O", 0.6563, 0.8269, 0.9619], ["O", 0.3487, 0.7107, 0.6388], ["O", 0.1777, 0.8196, 0.9597], ["Zr", 0.4291, 0.8863, 0.82], ["O", 0.7937, 0.7235, 0.9049], ["O", 0.3494, 0.6167, 0.7378], ["O", 0.8362, 0.6142, 0.6916], ["O", 0.2517, 0.9324, 0.8259], ["O", 0.1523, 0.8213, 0.6352], ["Zr", 0.1207, 0.9868, 0.8048], ["O", 0.8299, 0.6581, 0.6389], ["O", 0.3469, 0.1757, 0.9616], ["O", 0.3303, 0.1804, 0.6373], ["O", 0.3983, 0.7139, 0.8438], ["O", 0.9047, 0.4765, 0.9048], ["O", 0.9412, 0.5915, 0.7998], ["Ca", 0.8218, 0.9798, 0.6663], ["Zr", 0.8934, 0.8741, 0.8708], ["Zr", 0.3403, 0.4141, 0.7189], ["O", 0.7566, 0.9768, 0.7332], ["Zr", 0.8397, 0.3189, 0.9344], ["O", 0.3031, 0.4676, 0.7989], ["Zr", 0.1803, 0.1478, 0.6639], ["Zr", 0.022, 0.3432, 0.6593], ["O", 0.1859, 0.9721, 0.68], ["Zr", 0.6045, 0.9847, 0.8867], ["Ca", 0.6167, 0.2134, 0.7738]]}, "structure_after_r2scan": {"lattice_angstrom": [[9.567, 5.524, 0.0], [-9.567, 5.524, 0.0], [0.0, 0.0, 46.862]], "sites_fractional": [["Ga", 0.0027, 0.5022, 0.5984], ["Ga", 0.1638, 0.8335, 0.5963], ["Ga", 0.0005, 0.9975, 0.6006], ["Ga", 0.1668, 0.3308, 0.5975], ["Ga", 0.3317, 0.6728, 0.6], ["Ga", 0.3338, 0.1685, 0.5989], ["Ga", 0.4996, 0.5026, 0.5997], ["Ga", 0.6622, 0.8314, 0.5998], ["Ga", 0.4985, 0.0014, 0.5977], ["Ga", 0.6653, 0.3356, 0.5969], ["Ga", 0.8322, 0.6666, 0.5985], ["Ga", 0.8323, 0.1715, 0.5995], ["N", 0.1673, 0.6681, 0.5842], ["N", 0.3327, 0.0019, 0.5845], ["N", 0.1642, 0.1626, 0.5848], ["N", 0.3331, 0.504, 0.5864], ["N", 0.4998, 0.8357, 0.5849], ["N", 0.4986, 0.3369, 0.5848], ["N", 0.6663, 0.6678, 0.5852], ["N", 0.8328, 0.0013, 0.5875], ["N", 0.6659, 0.1682, 0.5849], ["N", 0.8346, 0.5013, 0.585], ["N", 0.996, 0.8327, 0.5846], ["N", 0.9998, 0.3327, 0.5846], ["Ga", 0.1672, 0.6665, 0.5431], ["Ga", 0.3336, 0.0008, 0.5431], ["Ga", 0.166, 0.1655, 0.5435], ["Ga", 0.3336, 0.5011, 0.544], ["Ga", 0.5, 0.8334, 0.5435], ["Ga", 0.4993, 0.3341, 0.5434], ["Ga", 0.6666, 0.6669, 0.5437], ["Ga", 0.8336, 0.0003, 0.5446], ["Ga", 0.6669, 0.1667, 0.5432], ["Ga", 0.8341, 0.5007, 0.5433], ["Ga", 0.9991, 0.8336, 0.5432], ["Ga", 0.9998, 0.3331, 0.5434], ["N", 0.0, 0.5, 0.5297], ["N", 0.1667, 0.8333, 0.5297], ["N", 0.0, 0.0, 0.5297], ["N", 0.1667, 0.3333, 0.5297], ["N", 0.3333, 0.6667, 0.5297], ["N", 0.3333, 0.1667, 0.5297], ["N", 0.5, 0.5, 0.5297], ["N", 0.6667, 0.8333, 0.5297], ["N", 0.5, 0.0, 0.5297], ["N", 0.6667, 0.3333, 0.5297], ["N", 0.8333, 0.6667, 0.5297], ["N", 0.8333, 0.1667, 0.5297], ["Ga", 0.0, 0.5, 0.4879], ["Ga", 0.1667, 0.8333, 0.4879], ["Ga", 0.0, 0.0, 0.4879], ["Ga", 0.1667, 0.3333, 0.4879], ["Ga", 0.3333, 0.6667, 0.4879], ["Ga", 0.3333, 0.1667, 0.4879], ["Ga", 0.5, 0.5, 0.4879], ["Ga", 0.6667, 0.8333, 0.4879], ["Ga", 0.5, 0.0, 0.4879], ["Ga", 0.6667, 0.3333, 0.4879], ["Ga", 0.8333, 0.6667, 0.4879], ["Ga", 0.8333, 0.1667, 0.4879], ["N", 0.1667, 0.6667, 0.4742], ["N", 0.3333, 1.0, 0.4742], ["N", 0.1667, 0.1667, 0.4742], ["N", 0.3333, 0.5, 0.4742], ["N", 0.5, 0.8333, 0.4742], ["N", 0.5, 0.3333, 0.4742], ["N", 0.6667, 0.6667, 0.4742], ["N", 0.8333, 1.0, 0.4742], ["N", 0.6667, 0.1667, 0.4742], ["N", 0.8333, 0.5, 0.4742], ["N", 0.0, 0.8333, 0.4742], ["N", 1.0, 0.3333, 0.4742], ["Ga", 0.1667, 0.6667, 0.4325], ["Ga", 0.3333, 1.0, 0.4325], ["Ga", 0.1667, 0.1667, 0.4325], ["Ga", 0.3333, 0.5, 0.4325], ["Ga", 0.5, 0.8333, 0.4325], ["Ga", 0.5, 0.3333, 0.4325], ["Ga", 0.6667, 0.6667, 0.4325], ["Ga", 0.8333, 1.0, 0.4325], ["Ga", 0.6667, 0.1667, 0.4325], ["Ga", 0.8333, 0.5, 0.4325], ["Ga", 0.0, 0.8333, 0.4325], ["Ga", 1.0, 0.3333, 0.4325], ["N", 0.0, 0.5, 0.4188], ["N", 0.1667, 0.8333, 0.4188], ["N", 0.0, 0.0, 0.4188], ["N", 0.1667, 0.3333, 0.4188], ["N", 0.3333, 0.6667, 0.4188], ["N", 0.3333, 0.1667, 0.4188], ["N", 0.5, 0.5, 0.4188], ["N", 0.6667, 0.8333, 0.4188], ["N", 0.5, 0.0, 0.4188], ["N", 0.6667, 0.3333, 0.4188], ["N", 0.8333, 0.6667, 0.4188], ["N", 0.8333, 0.1667, 0.4188], ["Ga", 0.0, 0.5, 0.377], ["Ga", 0.1667, 0.8333, 0.377], ["Ga", 0.0, 0.0, 0.377], ["Ga", 0.1667, 0.3333, 0.377], ["Ga", 0.3333, 0.6667, 0.377], ["Ga", 0.3333, 0.1667, 0.377], ["Ga", 0.5, 0.5, 0.377], ["Ga", 0.6667, 0.8333, 0.377], ["Ga", 0.5, 0.0, 0.377], ["Ga", 0.6667, 0.3333, 0.377], ["Ga", 0.8333, 0.6667, 0.377], ["Ga", 0.8333, 0.1667, 0.377], ["N", 0.1667, 0.6667, 0.3634], ["N", 0.3333, 1.0, 0.3634], ["N", 0.1667, 0.1667, 0.3634], ["N", 0.3333, 0.5, 0.3634], ["N", 0.5, 0.8333, 0.3634], ["N", 0.5, 0.3333, 0.3634], ["N", 0.6667, 0.6667, 0.3634], ["N", 0.8333, 1.0, 0.3634], ["N", 0.6667, 0.1667, 0.3634], ["N", 0.8333, 0.5, 0.3634], ["N", 0.0, 0.8333, 0.3634], ["N", 1.0, 0.3333, 0.3634], ["H", 0.3333, 1.0, 0.3416], ["H", 0.1667, 0.1667, 0.3416], ["H", 0.3333, 0.5, 0.3416], ["H", 0.5, 0.8333, 0.3416], ["H", 0.6667, 0.6667, 0.3416], ["H", 0.6667, 0.1667, 0.3416], ["H", 0.8333, 0.5, 0.3416], ["H", 0.0, 0.8333, 0.3416], ["H", 1.0, 0.3333, 0.3416], ["Ga", 0.9981, 0.498, 0.9996], ["Ga", 0.1702, 0.8334, 0.9989], ["Ga", 0.9995, 0.9976, 0.0003], ["Ga", 0.1615, 0.3266, 0.0027], ["Ga", 0.333, 0.6722, 0.0028], ["Ga", 0.3341, 0.1651, 0.9998], ["Ga", 0.5083, 0.5007, 0.0017], ["Ga", 0.6652, 0.8327, 0.001], ["Ga", 0.4989, 0.0017, 0.9987], ["Ga", 0.6676, 0.3329, 0.9983], ["Ga", 0.8344, 0.6672, 0.9994], ["Ga", 0.8367, 0.1652, 0.9992], ["N", 0.1633, 0.6641, 0.0143], ["N", 0.3336, 0.9992, 0.014], ["N", 0.1664, 0.1628, 0.014], ["N", 0.3346, 0.4996, 0.0127], ["N", 0.5012, 0.8374, 0.0141], ["N", 0.5027, 0.332, 0.0137], ["N", 0.6699, 0.6682, 0.0145], ["N", 0.834, 0.9997, 0.0139], ["N", 0.6691, 0.1669, 0.0121], ["N", 0.8308, 0.4993, 0.0131], ["N", 0.0025, 0.8327, 0.013], ["N", 0.9993, 0.3329, 0.0144], ["Ga", 0.1652, 0.6664, 0.0555], ["Ga", 0.3333, 0.9995, 0.0551], ["Ga", 0.1668, 0.1653, 0.0556], ["Ga", 0.3338, 0.5, 0.0554], ["Ga", 0.5009, 0.8352, 0.0556], ["Ga", 0.5008, 0.3326, 0.0553], ["Ga", 0.6679, 0.6673, 0.0557], ["Ga", 0.8337, 0.0005, 0.0553], ["Ga", 0.6669, 0.1668, 0.0545], ["Ga", 0.8324, 0.4998, 0.0549], ["Ga", 0.0006, 0.8331, 0.0549], ["Ga", 0.9992, 0.3335, 0.0556], ["N", 0.0, 0.5, 0.0691], ["N", 0.1667, 0.8333, 0.0691], ["N", 0.0, 0.0, 0.0691], ["N", 0.1667, 0.3333, 0.0691], ["N", 0.3333, 0.6667, 0.0691], ["N", 0.3333, 0.1667, 0.0691], ["N", 0.5, 0.5, 0.0691], ["N", 0.6667, 0.8333, 0.0691], ["N", 0.5, 0.0, 0.0691], ["N", 0.6667, 0.3333, 0.0691], ["N", 0.8333, 0.6667, 0.0691], ["N", 0.8333, 0.1667, 0.0691], ["Ga", 0.0, 0.5, 0.1108], ["Ga", 0.1667, 0.8333, 0.1108], ["Ga", 0.0, 0.0, 0.1108], ["Ga", 0.1667, 0.3333, 0.1108], ["Ga", 0.3333, 0.6667, 0.1108], ["Ga", 0.3333, 0.1667, 0.1108], ["Ga", 0.5, 0.5, 0.1108], ["Ga", 0.6667, 0.8333, 0.1108], ["Ga", 0.5, 0.0, 0.1108], ["Ga", 0.6667, 0.3333, 0.1108], ["Ga", 0.8333, 0.6667, 0.1108], ["Ga", 0.8333, 0.1667, 0.1108], ["N", 0.1667, 0.6667, 0.1245], ["N", 0.3333, 1.0, 0.1245], ["N", 0.1667, 0.1667, 0.1245], ["N", 0.3333, 0.5, 0.1245], ["N", 0.5, 0.8333, 0.1245], ["N", 0.5, 0.3333, 0.1245], ["N", 0.6667, 0.6667, 0.1245], ["N", 0.8333, 1.0, 0.1245], ["N", 0.6667, 0.1667, 0.1245], ["N", 0.8333, 0.5, 0.1245], ["N", 0.0, 0.8333, 0.1245], ["N", 1.0, 0.3333, 0.1245], ["Ga", 0.1667, 0.6667, 0.1663], ["Ga", 0.3333, 1.0, 0.1663], ["Ga", 0.1667, 0.1667, 0.1663], ["Ga", 0.3333, 0.5, 0.1663], ["Ga", 0.5, 0.8333, 0.1663], ["Ga", 0.5, 0.3333, 0.1663], ["Ga", 0.6667, 0.6667, 0.1663], ["Ga", 0.8333, 1.0, 0.1663], ["Ga", 0.6667, 0.1667, 0.1663], ["Ga", 0.8333, 0.5, 0.1663], ["Ga", 0.0, 0.8333, 0.1663], ["Ga", 1.0, 0.3333, 0.1663], ["N", 0.0, 0.5, 0.1799], ["N", 0.1667, 0.8333, 0.1799], ["N", 0.0, 0.0, 0.1799], ["N", 0.1667, 0.3333, 0.1799], ["N", 0.3333, 0.6667, 0.1799], ["N", 0.3333, 0.1667, 0.1799], ["N", 0.5, 0.5, 0.1799], ["N", 0.6667, 0.8333, 0.1799], ["N", 0.5, 0.0, 0.1799], ["N", 0.6667, 0.3333, 0.1799], ["N", 0.8333, 0.6667, 0.1799], ["N", 0.8333, 0.1667, 0.1799], ["Ga", 0.0, 0.5, 0.2217], ["Ga", 0.1667, 0.8333, 0.2217], ["Ga", 0.0, 0.0, 0.2217], ["Ga", 0.1667, 0.3333, 0.2217], ["Ga", 0.3333, 0.6667, 0.2217], ["Ga", 0.3333, 0.1667, 0.2217], ["Ga", 0.5, 0.5, 0.2217], ["Ga", 0.6667, 0.8333, 0.2217], ["Ga", 0.5, 0.0, 0.2217], ["Ga", 0.6667, 0.3333, 0.2217], ["Ga", 0.8333, 0.6667, 0.2217], ["Ga", 0.8333, 0.1667, 0.2217], ["N", 0.1667, 0.6667, 0.2353], ["N", 0.3333, 1.0, 0.2353], ["N", 0.1667, 0.1667, 0.2353], ["N", 0.3333, 0.5, 0.2353], ["N", 0.5, 0.8333, 0.2353], ["N", 0.5, 0.3333, 0.2353], ["N", 0.6667, 0.6667, 0.2353], ["N", 0.8333, 1.0, 0.2353], ["N", 0.6667, 0.1667, 0.2353], ["N", 0.8333, 0.5, 0.2353], ["N", 0.0, 0.8333, 0.2353], ["N", 1.0, 0.3333, 0.2353], ["H", 0.3333, 1.0, 0.2571], ["H", 0.1667, 0.1667, 0.2571], ["H", 0.3333, 0.5, 0.2571], ["H", 0.5, 0.8333, 0.2571], ["H", 0.6667, 0.6667, 0.2571], ["H", 0.6667, 0.1667, 0.2571], ["H", 0.8333, 0.5, 0.2571], ["H", 0.0, 0.8333, 0.2571], ["H", 1.0, 0.3333, 0.2571], ["O", 0.8272, 0.1926, 0.6397], ["O", 0.0616, 0.6087, 0.7386], ["O", 0.462, 0.4564, 0.7503], ["Zr", 0.4868, 0.6741, 0.6645], ["O", 0.1929, 0.6753, 0.9094], ["O", 0.9908, 0.299, 0.9107], ["Zr", 0.9953, 0.7883, 0.6678], ["Zr", 0.4782, 0.166, 0.9337], ["O", 0.3002, 0.2297, 0.7012], ["Zr", 0.6293, 0.1764, 0.6649], ["Zr", 0.1964, 0.6062, 0.7074], ["O", 0.6645, 0.323, 0.9572], ["Zr", 0.812, 0.8345, 0.9387], ["Zr", 0.104, 0.7075, 0.7764], ["O", 0.3385, 0.6736, 0.9628], ["O", 0.663, 0.376, 0.8035], ["O", 0.2332, 0.1733, 0.7955], ["Zr", 0.3436, 0.8293, 0.9341], ["Zr", 0.7297, 0.7074, 0.7178], ["Zr", 0.2038, 0.5287, 0.8267], ["O", 0.1307, 0.7218, 0.6851], ["O", 0.2548, 0.6955, 0.7975], ["O", 0.6578, 0.7583, 0.7542], ["Ca", 0.6593, 0.5017, 0.9289], ["O", 0.2002, 0.4119, 0.8615], ["Zr", 0.3372, 0.3531, 0.8821], ["O", 0.9701, 0.4813, 0.9612], ["O", 0.5068, 0.9653, 0.7523], ["O", 0.6409, 0.8158, 0.639], ["O", 0.1682, 0.1654, 0.9056], ["O", 0.4916, 0.0141, 0.6375], ["Zr", 0.5773, 0.6792, 0.8381], ["O", 0.0209, 0.1795, 0.6829], ["Ca", 0.8516, 0.3575, 0.8233], ["O", 0.9309, 0.0732, 0.7844], ["O", 0.1473, 0.3073, 0.7426], ["O", 0.3364, 0.9936, 0.909], ["O", 0.6555, 0.338, 0.6364], ["O", 0.8942, 0.8568, 0.6964], ["O", 0.6271, 0.8059, 0.6961], ["O", 0.0219, 0.4916, 0.6365], ["O", 0.9863, 0.996, 0.9603], ["O", 0.2012, 0.9178, 0.7661], ["O", 0.6657, 0.1573, 0.9124], ["O", 0.7794, 0.6732, 0.8392], ["Zr", 0.023, 0.1618, 0.9336], ["Zr", 0.1153, 0.2581, 0.784], ["Ca", 0.442, 0.3445, 0.8168], ["O", 0.6771, 0.3467, 0.6908], ["O", 0.4866, 0.4913, 0.8564], ["O", 0.8489, 0.0002, 0.9108], ["Zr", 0.7224, 0.9618, 0.7768], ["O", 0.458, 0.0393, 0.692], ["Ca", 0.2838, 0.0343, 0.7231], ["O", 0.7894, 0.3071, 0.7443], ["O", 0.1673, 0.3207, 0.9625], ["O", 0.5101, 0.8389, 0.9127], ["O", 0.0189, 0.8619, 0.9024], ["O", 0.5553, 0.9952, 0.8577], ["O", 0.0591, 0.9397, 0.8491], ["O", 0.87, 0.1808, 0.9602], ["Zr", 0.5683, 0.9454, 0.7145], ["Zr", 0.3361, 0.5009, 0.9501], ["O", 0.2966, 0.4798, 0.9106], ["O", 0.7136, 0.8614, 0.8607], ["Zr", 0.1959, 0.0214, 0.8845], ["O", 0.9789, 0.7863, 0.7959], ["O", 0.9945, 0.4262, 0.6977], ["O", 0.0472, 0.5242, 0.8514], ["O", 0.1538, 0.3012, 0.6364], ["Ca", 0.9236, 0.215, 0.723], ["O", 0.3866, 0.7773, 0.6918], ["Zr", 0.8514, 0.4734, 0.7219], ["O", 0.0031, 0.9768, 0.6409], ["Zr", 0.0985, 0.4895, 0.8901], ["O", 0.5085, 0.5053, 0.9618], ["O", 0.4822, 0.0029, 0.9594], ["O", 0.5608, 0.5509, 0.6937], ["Zr", 0.4581, 0.6135, 0.7715], ["O", 0.7228, 0.104, 0.6898], ["O", 0.6502, 0.0662, 0.8021], ["Ca", 0.0092, 0.678, 0.9322], ["O", 0.5171, 0.5236, 0.6396], ["O", 0.5598, 0.7959, 0.8012], ["O", 0.0379, 0.353, 0.8071], ["O", 0.2699, 0.4935, 0.6846], ["O", 0.7878, 0.591, 0.7481], ["Zr", 0.7809, 0.5899, 0.795], ["O", 0.4729, 0.3202, 0.9092], ["Zr", 0.6685, 0.494, 0.6625], ["Zr", 0.3149, 0.8741, 0.6624], ["O", 0.8329, 0.6782, 0.9597], ["O", 0.3073, 0.1919, 0.8574], ["O", 0.5854, 0.5774, 0.8016], ["O", 0.667, 0.8241, 0.9623], ["O", 0.3495, 0.7105, 0.6392], ["O", 0.1875, 0.8177, 0.9606], ["Zr", 0.4608, 0.899, 0.8229], ["O", 0.7435, 0.7, 0.9046], ["O", 0.3308, 0.6003, 0.7383], ["O", 0.8334, 0.61, 0.6913], ["O", 0.3123, 0.9568, 0.822], ["O", 0.1533, 0.8257, 0.6351], ["Zr", 0.1529, 0.9726, 0.8075], ["O", 0.8295, 0.6567, 0.6385], ["O", 0.3524, 0.1714, 0.9616], ["O", 0.328, 0.1753, 0.6375], ["O", 0.3994, 0.6986, 0.8436], ["O", 0.9014, 0.4747, 0.9059], ["O", 0.9362, 0.5416, 0.7951], ["Ca", 0.8186, 0.98, 0.6673], ["Zr", 0.8655, 0.8136, 0.87], ["Zr", 0.3303, 0.4063, 0.7183], ["O", 0.7547, 0.0145, 0.7371], ["Zr", 0.8376, 0.3198, 0.9348], ["O", 0.3067, 0.4576, 0.799], ["Zr", 0.1781, 0.1455, 0.664], ["Zr", 0.0207, 0.3419, 0.6587], ["O", 0.1807, 0.9692, 0.6809], ["Zr", 0.6557, 0.9861, 0.892], ["Ca", 0.6054, 0.1926, 0.7715]]}, "definitions": "The barrier for holes is the channel's valence edge less the insulator's, and that for electrons is the insulator's conduction edge less the channel's. By our own rule, the glass's valence edge passes over one filled level for every 20 anions, which in oxides usually puts it 0.2 to 0.7 eV under the highest, and with nitrogen can put it further. Its conduction edge passes over up to as many empty levels that are spread over fewer than ten atoms.", "run_times": ["r²SCAN and HSE06 on the channel's crystal (4 atoms): 11 s on 16 vCPUs (Intel Xeon).", "melt, quench and vibrations of the glass with PET-MAD, 6 runs (98 atoms): 1,842 to 2,009 s each on 4 vCPUs (AMD EPYC).", "r²SCAN relaxation of the glass in the DFT code, 6 runs (98 atoms): 168 to 707 s each on 16 vCPUs (AMD EPYC, Intel Xeon).", "levels of the glass in the DFT code, once with HSE06 and twice with dielectric-dependent PBE0, 6 runs (98 atoms): 200 to 255 s each on 16 vCPUs (AMD EPYC).", "melt and quench of the insulator on the channel with PET-MAD, 10 runs (289 atoms): 650 to 1,430 s each on 16 vCPUs (AMD EPYC, Intel Xeon).", "r²SCAN relaxation of the stack in the DFT code, 10 runs (379 atoms): 449 to 1,597 s each on 16 vCPUs (AMD EPYC, Intel Xeon)."]}